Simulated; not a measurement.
{"formula": "Bi4GeS7", "space_group": "Cm", "property": "Pockels effect", "method": {"name": "r²SCAN perturbation theory for χ⁽²⁾, the Raman tensors and the Born charges, and r²SCAN+rVV10 finite displacements for the vibrations at Γ, in a clamped cell at 0 K and at low optical frequency", "program": "The DFT code, with our own scripts for combining those by Veithen, Gonze and Ghosez's formula", "known_error": "In our tests of χ⁽²⁾, from which the electrons' part follows, on CdTe, ZnGeP₂, GaAs and ZnO, whose gaps in r²SCAN are under 1.5 eV, the largest entries were 1.2, 1.2, 1.35 and 3.2 times those measured with infrared light (ZnO's by Zu et al., arXiv:2304.14532), and a smaller entry was far rougher."}, "notes": ["The electrons' response keeps r²SCAN's own gap, which is about 1.0 eV on its k-mesh, though a mesh can miss the band edges. The electrons' part of r doesn't rest on the vibrations, and is given for its own best directions.", "Here x lies along a, and z is normal to a and b.", "If spin–orbit coupling, which this response leaves out, makes the real gap narrower than r²SCAN's is without it, the electrons' response is probably larger, and if it closes or inverts the gap these values don't hold.", "Where a cation has a lone pair, as Pb, Bi and Sn can, r²SCAN can greatly overstate the polar distortion, as it did in PbTiO₃ and Sn₂P₂S₆.", "The tests that give the known error had no compound of Bi.", "The remaining notes are on the crystal's structure and ground state.", "The ground state's two gaps alone don't show whether spin–orbit coupling has inverted the bands.", "Without spin–orbit coupling, the gap in r²SCAN+rVV10 of a compound of Pb, Bi or Po can be far wider than the real one, as it is in PbTe and Bi₂Te₃.", "With spin–orbit coupling a gap in r²SCAN+rVV10 is usually too narrow, unless the bands are inverted, so it needn't be nearer the real one than the gap without."], "caution": "The crystal's structure or ground state is in some doubt; see the notes after the results.", "structure": {"cell": {"a": 12.954, "b": 3.948, "c": 11.982, "beta": 105.05}, "sites": [["Bi", "2a", 0, 0, 0], ["Bi", "2a", 0.1419, 0, 0.426], ["Bi", "2a", 0.3061, 0, 0.1527], ["Bi", "2a", 0.6611, 0, 0.7484], ["Ge", "2a", 0.8962, 0, 0.5712], ["S", "2a", 0.0243, 0, 0.7722], ["S", "2a", 0.2789, 0, 0.6389], ["S", "2a", 0.3456, 0, 0.9436], ["S", "2a", 0.5272, 0, 0.5316], ["S", "2a", 0.662, 0, 0.0276], ["S", "2a", 0.7525, 0, 0.3532], ["S", "2a", 0.9615, 0, 0.2131]], "relaxed_in": "r²SCAN+rVV10", "starting_structure": "a calculated one from the Alexandria database"}, "values": {"largest_r_pm_per_V": null, "largest_n3r_pm_per_V": null, "largest_n3r_over_the_permittivity_along_the_field_pm_per_V": null, "largest_electrons_part_pm_per_V": 2.16, "refractive_indices_for_light_polarised": {"at θ = 13° from z and φ = 0° from x": 3.351, "at θ = 77° from z and φ = 180° from x": 3.835, "along b": 4.062}}, "ground_state": {"method": "r²SCAN+rVV10", "program": "dft", "energy_above_hull_meV_per_atom": 49, "magnetic_order": "none"}, "notes_on_the_results": {"notes": ["No r is given. A vibration at Γ is imaginary, at 48i cm⁻¹, so in r²SCAN+rVV10 the crystal would distort, unless zero-point motion or heat holds it. The ions' response is given only at a minimum. That vibration's kinetic energy is 51% S and 47% Ge. Moving the atoms along the vibration at 48i cm⁻¹ would lower the space group to P1.", "The remaining notes are on the crystal's structure and ground state.", "The crystal's relaxation moved far from the starting structure.", "The crystal's strongest bonds, judged by their lengths, formed layers before its relaxation, and now form a three-dimensional network."]}, "run_times": {"this_property": ["r²SCAN DFPT Raman tensors and χ⁽²⁾ with their ground state (12 atoms, 72 k-points, 576-point k-mesh for the density and further k-points of its own for the field's response): 12 min on 16 vCPUs (AMD EPYC).", "r²SCAN+rVV10 finite-difference Γ-point phonons with their ground state (12 atoms, 80 k-points): 2.8 min on 16 vCPUs (AMD EPYC).", "r²SCAN DFPT permittivity and Born charges with their ground state (12 atoms, 80 k-points, 540-point k-mesh for the density and further k-points of its own for the field's response): 2.3 min on 16 vCPUs (AMD EPYC).", "Together these used 4.6 vCPU-hours."]}}